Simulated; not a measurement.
{"formula": "Ba5H4S2", "space_group": "R-3m", "property": "electric field gradients and quadrupole couplings", "method": {"name": "r²SCAN+rVV10", "program": "dft", "known_error": "In our tests on 74 crystals, none a known magnet or with a U, 83 quadrupole couplings lay typically 10% from the measured ones, but small ones can be far off, and in four salts with nearly degenerate d orbitals Fe's Mössbauer splittings were mostly 1.6 to 3 times too large."}, "notes": ["The gradients are for atoms at rest. Vzz is the tensor's principal value of largest size. A coupling is the size of eQVzz/h, for the isotope's tabulated quadrupole moment Q (Stone, IAEA, INDC(NDS)-0833, 2021). A site's number counts its element's sites in the structure's order.", "The gradients are those of the magnetic state, whose order, uneven filling of the orbitals or slight distortion can give a site a gradient or an asymmetry that the structure's symmetry forbids. Where it makes a site's atoms differ, the largest is given. An NQR line leaves out the hyperfine field of that order, which would split it.", "Our tests had no ²H.", "The remaining notes are on the crystal's structure and ground state.", "r²SCAN+rVV10 can give a metal moments that are too large, or that the real one lacks, and can choose the wrong order."], "caution": "The crystal's structure or ground state is in some doubt; see the notes after the results.", "structure": {"cell": {"a": 4.517, "c": 52.537}, "sites": [["Ba", "3a", 0, 0, 0], ["Ba", "6c", 0, 0, 0.1375], ["Ba", "6c", 0, 0, 0.2634], ["H", "6c", 0, 0, 0.0878], ["H", "6c", 0, 0, 0.1919], ["S", "6c", 0, 0, 0.3684]], "relaxed_in": "r²SCAN+rVV10", "starting_structure": "a calculated one from the Alexandria database"}, "values": {"sites": {"Ba1": {"Vzz_1e21_V_per_m2": 0.18, "asymmetry": 0.0, "isotope": "137Ba", "quadrupole_coupling_size_MHz": 1.02, "highest_NQR_line_MHz": 0.509}, "Ba2": {"Vzz_1e21_V_per_m2": 3.59, "asymmetry": 0.0, "isotope": "137Ba", "quadrupole_coupling_size_MHz": 20.5, "highest_NQR_line_MHz": 10.2}, "Ba3": {"Vzz_1e21_V_per_m2": 9.19, "asymmetry": 0.0, "isotope": "137Ba", "quadrupole_coupling_size_MHz": 52.5, "highest_NQR_line_MHz": 26.2}, "H1": {"Vzz_1e21_V_per_m2": 0.06, "asymmetry": 0.0, "isotope": "2H", "quadrupole_coupling_size_MHz": 0.0042, "highest_NQR_line_MHz": 0.0032}, "H2": {"Vzz_1e21_V_per_m2": -0.12, "asymmetry": 0.0, "isotope": "2H", "quadrupole_coupling_size_MHz": 0.0081, "highest_NQR_line_MHz": 0.0061}, "S": {"Vzz_1e21_V_per_m2": -0.26, "asymmetry": 0.0, "Vzz_axis": "along c", "isotope": "33S", "quadrupole_coupling_size_MHz": 0.437, "highest_NQR_line_MHz": 0.218}}}, "ground_state": {"method": "r²SCAN+rVV10", "program": "dft", "energy_above_hull_meV_per_atom": 56, "magnetic_order": "ferromagnetic", "kind_of_order_is_decided_in_this_method": false}, "notes_on_the_results": {"notes": ["By Löwdin's projections, S's p orbital along the axis of Vzz holds 1.61 electrons, and the two across it 1.61 each on average. These counts move charge from anions to cations, so they compare only between sites with like neighbours, and to about 0.03 electron. In our tests an imbalance of under 0.2 electron followed the gradient poorly.", "At Ba1, Ba2, Ba3, H1 and H2, a coarser mesh of k-points may change the gradient by up to a quarter, or by 0.04 × 10²¹ V/m² where it is small.", "The remaining notes are on the crystal's structure and ground state.", "The magnetic order is undecided, since a rougher run with opposed spins, which are slight within the atomic spheres, ended near or below parallel spins and wasn't followed up."]}, "run_times": {"this_property": ["r²SCAN+rVV10 single point with electric field gradients, 2 runs (11 atoms, spin-polarised): 27 s (361 k-points) and 63 s (675 k-points) on 16 vCPUs (Intel Xeon).", "r²SCAN+rVV10 single point (11 atoms, 361 k-points, spin-polarised): 17 s on 16 vCPUs (AMD EPYC).", "Together these used 29 vCPU-minutes."]}}